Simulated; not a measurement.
{"subject": "A step of wet etching: the Si–O bond of SiF₃–OSiH₃, attacked in water by water, helped by acetic acid, with 3 further water molecules", "context": "The cluster is a free molecule that stands for one site of SiO₂, with no lattice to hold it. The etchant is met in etchants and developers with acetic acid. Clusters and etchants are crossed systematically, so this needn't be a workable etch, and one step's rate isn't a film's etch rate.", "cluster_smiles": "F[Si:1](F)(F)[O:2][SiH3]", "etchant_smiles": "[OH2:3].CC(O)=O", "numbered_atoms": "1 is the centre, 2 leaves it, and 3 or an atom like it attacks. Protons on N, O, S and halogens are free to move, so the names are of the starting forms.", "total_charge": 0, "method": {"search": "A learned potential (OrbMol-v2), with a correction for the solvent that we fitted to DFT, searched at random for the complexes, intermediates and saddles, with protons passing directly or by way of the other molecules. It kept only paths on which the named etchant breaks the named bond, though a water may bind the centre too, and which leave the cluster's other bonds whole. So an attack by another of the molecules, on another bond or on a capping group may be faster. Most of that search ran on a quicker network that we taught to copy the potential, which then refined the lowest. All structures are closed shells, so no path by way of radicals, or of the solid's own electrons and holes, was searched.", "structures_and_vibrations": "B3LYP-D4 in PySCF, in a C-PCM continuum of water with SMD's radii (but at least 2 Å for metals), then converged the lowest candidates, followed each saddle downhill to both its ends by relaxations in short steps, and gave the vibrations, by differences of its forces. Its basis is def2-SVP on H to F, and def2-TZVP on heavier atoms without the main groups' f functions, with diffuse functions on N, chalcogens and halogens. Every structure, vibration and energy here is from DFT or beyond. ", "energies": "Final energies are single points by PySCF, in the def2-TZVPD basis with density fitting, in SMD's continuum of water at 25 °C, with SMD18's radii for Br and I and at least 2 Å for each metal. Elements past Kr have def2's scalar-relativistic core potentials, and there is no other relativity, no spin–orbit coupling and no counterpoise correction. The second continuum is C-PCM, with 1.2 times the van der Waals radii (1.32 Å for H, and at least 2.4 Å for metals) and no surface tensions. The values in a vacuum are on the same structures. There most ions with two or more negative charges don't bind their last electrons, which only the basis holds in. CCSD(T) is a composite estimate of its basis limit in a vacuum, with ωB97M-V's solvation energy added: Hartree–Fock in quadruple zeta, MP2's correlation extrapolated from triple and quadruple zeta (both by PySCF), and Psi4's DLPNO-CCSD(T) less its local MP2 in triple zeta, with its normal cut-offs, but for a tight one on pairs and looser ones on triples. The bases are jun-cc-pV(n+d)Z for H, B to F and Al to Cl, cc-pwCVnZ for the d block, and aug-cc-pwCVnZ less its highest diffuse shell for the heavier p block, with core potentials from Cu on. The d block's outer cores and the heavier p block's d shells are correlated, and other cores are frozen. On 14 small reactions of ours, the local approximation was 0.014 eV (0.6% of their mean size) from canonical CCSD(T) on average, and at most 0.04 eV (3%), and bound every complex a little too weakly.", "charges_and_bond_orders": "Charges, Wiberg's bond orders (both in intrinsic atomic orbitals) and frontier levels are ωB97M-V's in SMD. Atoms are numbered by their lines in that point's own structure, and angles are in degrees.", "free_energies": "A free energy adds to each method's energy the zero-point and thermal terms of a rigid rotor and harmonic oscillator, with Grimme's free-rotor entropy for soft modes, at 1 mol/L. Each state is the lowest arrangement that was found for it, with no symmetry number or entropy of conformers, so values are for one bond. Changes of conformer and of hydrogen bonds, the moves of protons away from an intermediate's centre or within the reactants' and products' complexes, and a metal's uptake of water are all taken to be fast.", "barriers_and_rates": "The barrier is the largest rise in free energy along the path, from the separate reactants, their complex, or any intermediate that is reached before that rise's top. B3LYP-D4, with estimated thermal terms, judges which minima off the path are so reached. But where such a minimum seemed deep enough to raise the barrier, and its way in lay within about 30 kJ/mol of that top, ωB97M-V at 25 °C settles it for all methods. Every method's barrier is along the path that is lowest by ωB97M-V, which needn't be its own lowest. Rates are Eyring's, with no tunnelling or recrossing. The continuum is that of pure water at 25 °C at every temperature, which is a rough stand-in for a hot or concentrated bath, and its own entropy is counted in the energy. Bringing molecules together costs a gas's entropy here, so a barrier from the separate reactants probably grows too fast with temperature, by roughly 15 kJ/mol in 100 K, and these rates give no reliable activation energy."}, "known_errors": "These calculations missed their check against measurements, in every method. On 31 measured rates of molecules in water, ωB97M-V's barriers are 13 kJ/mol (17%) off on average, which is over a hundredfold in rate. It orders 49 of 53 clearly different pairs of molecules' rates rightly, but its differences are about as far off as the measured ones are large. Against 19 etch rates of Si, Ge and their compounds, each taken as one site's barrier, it's 27 kJ/mol (30%) off, and orders only 16 of 21 clear pairs rightly, so it doesn't predict selectivities. Its 22 activation energies are 30 kJ/mol (51%) too low on average. No molecule tested an oxidation, fluoride's attack on Si, or any bond of Si or Ge but Si–O, and nothing tested HfO₂, ZrO₂, a low-k film or any III–V compound but AlN. For Si–O bonds, ωB97M-V's barriers are 13 kJ/mol (19%) too high on average for four methylsiloxanes with H₃O⁺ and OH⁻, but 30 (30%) too low against six etch rates of silica. Water's own path also runs in such a bath, so a barrier above water's doesn't mean that this etchant slows the step. In our own tests, three new searches in place of the one, with an earlier and less thorough way of following them up, moved 102 barriers by 4 kJ/mol (6%) on average, 13 of them by over 10, and by at most 26. Converging and vibrating the structures again in a triple-zeta basis on every atom moved 21 smaller cases' barriers by 1.2 kJ/mol (1.4%) on average, and by at most 4. The forces leave out the grid's response. Adding it, on a finer grid, moved 34 structures' free energies by 0.3 kJ/mol on average (0.4% of a typical barrier), and by at most 3.", "separate_reactants": {"about": "The zero of every level is the cluster alone at 1 mol/L, and the etchant together with its waters at 1 mol/L, each in the continuum. The etchant's waters are arranged as in a further search, for forms with fewer hydrogen bonds, whose softer vibrations lower the free energy. ", "cluster": {"centre": "Si2", "centre's_charge": 2.16, "centre's_neighbours": [{"atoms": "Si2–O5", "group": "O(Si), which leaves", "length_ang": 1.569, "bond_order": 0.81, "charge": -1.02, "hydrogen_bonds_accepted": 0}, {"atoms": "Si2–F1", "group": "F", "length_ang": 1.585, "bond_order": 0.66, "charge": -0.57, "hydrogen_bonds_accepted": 0, "angle_from_the_leaving_atom": 112}, {"atoms": "Si2–F3", "group": "F", "length_ang": 1.586, "bond_order": 0.66, "charge": -0.57, "hydrogen_bonds_accepted": 0, "angle_from_the_leaving_atom": 112}, {"atoms": "Si2–F4", "group": "F", "length_ang": 1.586, "bond_order": 0.66, "charge": -0.57, "hydrogen_bonds_accepted": 0, "angle_from_the_leaving_atom": 112}], "highest_filled_eV": -11.712, "lowest_empty_eV": 0.612}, "etchant_with_its_waters": {"molecules": "C₂H₄O₂ + 4 H₂O", "highest_filled_eV": -10.804, "imaginary_modes_counted_as_real_per_cm": ["11i"]}}, "mechanism": "associative: the centre takes a new group, and the bond breaks afterwards", "lowest_path_found": [{"point": "the reactants' complex", "molecules": "Si₂H₃OF₃ + C₂H₄O₂ + 4 H₂O", "free_energy_at_25_C_kJ_per_mol": {"ωB97M-V": 28.6, "PBE0-D3(BJ)": 32.6, "r²SCAN-D4": 24.6, "LC-ωPBE-D3(BJ)": 35.2, "ωB97M-V in C-PCM": 30.2}, "energy_without_thermal_terms_by_ωB97M-V_kJ_per_mol": -38.9, "centre": "Si2", "centre's_charge": 2.12, "centre's_neighbours": [{"atoms": "Si2–O5", "group": "O(Si), which leaves", "length_ang": 1.58, "bond_order": 0.8, "charge": -1.01, "hydrogen_bonds_accepted": 0}, {"atoms": "Si2–F1", "group": "F", "length_ang": 1.592, "bond_order": 0.65, "charge": -0.57, "hydrogen_bonds_accepted": 0, "angle_from_the_leaving_atom": 109}, {"atoms": "Si2–F3", "group": "F", "length_ang": 1.582, "bond_order": 0.66, "charge": -0.56, "hydrogen_bonds_accepted": 0, "angle_from_the_leaving_atom": 114}, {"atoms": "Si2–F4", "group": "F", "length_ang": 1.584, "bond_order": 0.66, "charge": -0.56, "hydrogen_bonds_accepted": 0, "angle_from_the_leaving_atom": 114}]}, {"point": "held point 1", "what": "No lower saddle was found for this part, in which Si2–O12 forms. In its place this is the structure relaxed with Si2–O12 held apart, from which DFT falls to the bonded side when it's let go.", "force_left_on_that_bond_eV_per_ang": 0.08, "free_energy_at_25_C_kJ_per_mol": {"ωB97M-V": 30.2, "PBE0-D3(BJ)": 34.5, "r²SCAN-D4": 28.1, "LC-ωPBE-D3(BJ)": 35.7, "ωB97M-V in C-PCM": 34.5}, "energy_without_thermal_terms_by_ωB97M-V_kJ_per_mol": -34.5, "centre": "Si2", "centre's_charge": 2.13, "centre's_neighbours": [{"atoms": "Si2–O5", "group": "O(Si), which leaves", "length_ang": 1.577, "bond_order": 0.81, "charge": -1.01, "hydrogen_bonds_accepted": 0}, {"atoms": "Si2–F1", "group": "F", "length_ang": 1.583, "bond_order": 0.66, "charge": -0.56, "hydrogen_bonds_accepted": 0, "angle_from_the_leaving_atom": 113}, {"atoms": "Si2–F3", "group": "F", "length_ang": 1.584, "bond_order": 0.66, "charge": -0.56, "hydrogen_bonds_accepted": 0, "angle_from_the_leaving_atom": 113}, {"atoms": "Si2–F4", "group": "F", "length_ang": 1.588, "bond_order": 0.66, "charge": -0.57, "hydrogen_bonds_accepted": 0, "angle_from_the_leaving_atom": 110}, {"atoms": "Si2–O12", "group": "OH₂", "length_ang": 3.367, "bond_order": 0, "charge": -0.83, "hydrogen_bonds_accepted": 0, "angle_from_the_leaving_atom": 74}]}, {"point": "intermediate 1", "what": "an adduct", "molecules": "Si₂H₅O₂F₃ + C₂H₄O₂ + 3 H₂O", "free_energy_at_25_C_kJ_per_mol": {"ωB97M-V": 18.8, "PBE0-D3(BJ)": 19.0, "r²SCAN-D4": 12.2, "LC-ωPBE-D3(BJ)": 18.8, "ωB97M-V in C-PCM": 23.2}, "energy_without_thermal_terms_by_ωB97M-V_kJ_per_mol": -56.6, "centre": "Si2", "centre's_charge": 2.03, "centre's_neighbours": [{"atoms": "Si2–O5", "group": "O(Si), which leaves", "length_ang": 1.65, "bond_order": 0.69, "charge": -1.01, "hydrogen_bonds_accepted": 1}, {"atoms": "Si2–F1", "group": "F", "length_ang": 1.624, "bond_order": 0.61, "charge": -0.59, "hydrogen_bonds_accepted": 0, "angle_from_the_leaving_atom": 123}, {"atoms": "Si2–F3", "group": "F", "length_ang": 1.626, "bond_order": 0.61, "charge": -0.59, "hydrogen_bonds_accepted": 0, "angle_from_the_leaving_atom": 119}, {"atoms": "Si2–F4", "group": "F", "length_ang": 1.677, "bond_order": 0.54, "charge": -0.62, "hydrogen_bonds_accepted": 0, "angle_from_the_leaving_atom": 94}, {"atoms": "Si2–O7", "group": "OH₂", "length_ang": 1.834, "bond_order": 0.45, "charge": -0.72, "hydrogen_bonds_accepted": 0, "angle_from_the_leaving_atom": 88}]}, {"point": "saddle 1", "what": "Between the two ends of its descents, Si2–O12 forms.", "unstable_mode_per_cm": "74i", "that_mode_mostly_changes": ["Si2–O12"], "free_energy_at_25_C_kJ_per_mol": {"ωB97M-V": 31.5, "PBE0-D3(BJ)": 38.0, "r²SCAN-D4": 26.9, "LC-ωPBE-D3(BJ)": 35.6, "ωB97M-V in C-PCM": 40.3}, "energy_without_thermal_terms_by_ωB97M-V_kJ_per_mol": -40.6, "centre": "Si2", "centre's_charge": 2.01, "centre's_neighbours": [{"atoms": "Si2–O5", "group": "O(Si), which leaves", "length_ang": 1.639, "bond_order": 0.69, "charge": -1.03, "hydrogen_bonds_accepted": 0}, {"atoms": "Si2–F1", "group": "F", "length_ang": 1.64, "bond_order": 0.6, "charge": -0.6, "hydrogen_bonds_accepted": 0, "angle_from_the_leaving_atom": 109}, {"atoms": "Si2–F3", "group": "F", "length_ang": 1.659, "bond_order": 0.55, "charge": -0.62, "hydrogen_bonds_accepted": 0, "angle_from_the_leaving_atom": 98}, {"atoms": "Si2–F4", "group": "F", "length_ang": 1.705, "bond_order": 0.49, "charge": -0.59, "hydrogen_bonds_accepted": 1, "angle_from_the_leaving_atom": 97}, {"atoms": "Si2–O12", "group": "OH₂", "length_ang": 2.993, "bond_order": 0.06, "charge": -0.8, "hydrogen_bonds_accepted": 0, "angle_from_the_leaving_atom": 178}, {"atoms": "Si2–O14", "group": "OH₂", "length_ang": 1.759, "bond_order": 0.53, "charge": -0.71, "hydrogen_bonds_accepted": 0, "angle_from_the_leaving_atom": 107}]}, {"point": "intermediate 2", "what": "an adduct", "molecules": "Si₂H₇O₃F₃ + C₂H₄O₂ + 2 H₂O", "free_energy_at_25_C_kJ_per_mol": {"ωB97M-V": 9.5, "PBE0-D3(BJ)": 18.1, "r²SCAN-D4": 5.9, "LC-ωPBE-D3(BJ)": 10.0, "ωB97M-V in C-PCM": 16.7}, "energy_without_thermal_terms_by_ωB97M-V_kJ_per_mol": -73.7, "centre": "Si2", "centre's_charge": 1.96, "centre's_neighbours": [{"atoms": "Si2–O5", "group": "O(Si), which leaves", "length_ang": 1.738, "bond_order": 0.55, "charge": -1.01, "hydrogen_bonds_accepted": 1}, {"atoms": "Si2–F1", "group": "F", "length_ang": 1.679, "bond_order": 0.53, "charge": -0.62, "hydrogen_bonds_accepted": 0, "angle_from_the_leaving_atom": 92}, {"atoms": "Si2–F3", "group": "F", "length_ang": 1.681, "bond_order": 0.53, "charge": -0.64, "hydrogen_bonds_accepted": 0, "angle_from_the_leaving_atom": 172}, {"atoms": "Si2–F4", "group": "F", "length_ang": 1.676, "bond_order": 0.54, "charge": -0.63, "hydrogen_bonds_accepted": 0, "angle_from_the_leaving_atom": 94}, {"atoms": "Si2–O12", "group": "OH₂", "length_ang": 1.889, "bond_order": 0.4, "charge": -0.7, "hydrogen_bonds_accepted": 0, "angle_from_the_leaving_atom": 87}, {"atoms": "Si2–O14", "group": "OH₂", "length_ang": 1.851, "bond_order": 0.43, "charge": -0.7, "hydrogen_bonds_accepted": 0, "angle_from_the_leaving_atom": 87}]}, {"point": "saddle 2", "what": "Between the two ends of its descents, H23 moves from O10 to O5 and H29 moves from O14 to O11.", "unstable_mode_per_cm": "726i", "that_mode_mostly_changes": ["O14–H29", "O11–H29", "O10–H23", "O5–H23"], "free_energy_at_25_C_kJ_per_mol": {"ωB97M-V": 28.1, "PBE0-D3(BJ)": 29.8, "r²SCAN-D4": 13.8, "LC-ωPBE-D3(BJ)": 23.7, "ωB97M-V in C-PCM": 32.9}, "energy_without_thermal_terms_by_ωB97M-V_kJ_per_mol": -40.5, "centre": "Si2", "centre's_charge": 1.96, "centre's_neighbours": [{"atoms": "Si2–O5", "group": "OH(Si), which leaves", "length_ang": 1.83, "bond_order": 0.44, "charge": -0.88, "hydrogen_bonds_accepted": 0}, {"atoms": "Si2–F1", "group": "F", "length_ang": 1.678, "bond_order": 0.53, "charge": -0.62, "hydrogen_bonds_accepted": 0, "angle_from_the_leaving_atom": 89}, {"atoms": "Si2–F3", "group": "F", "length_ang": 1.676, "bond_order": 0.54, "charge": -0.63, "hydrogen_bonds_accepted": 0, "angle_from_the_leaving_atom": 177}, {"atoms": "Si2–F4", "group": "F", "length_ang": 1.68, "bond_order": 0.53, "charge": -0.63, "hydrogen_bonds_accepted": 0, "angle_from_the_leaving_atom": 90}, {"atoms": "Si2–O12", "group": "OH₂", "length_ang": 1.882, "bond_order": 0.4, "charge": -0.7, "hydrogen_bonds_accepted": 0, "angle_from_the_leaving_atom": 87}, {"atoms": "Si2–O14", "group": "OH", "length_ang": 1.759, "bond_order": 0.53, "charge": -0.81, "hydrogen_bonds_accepted": 1, "angle_from_the_leaving_atom": 87}], "other_changing_bonds": [{"atoms": "O5–H23", "length_ang": 1.134, "bond_order": 0.48}, {"atoms": "O10–H23", "length_ang": 1.292, "bond_order": 0.34}, {"atoms": "O11–H29", "length_ang": 1.167, "bond_order": 0.46}, {"atoms": "O14–H29", "length_ang": 1.252, "bond_order": 0.37}]}, {"point": "intermediate 3", "what": "an adduct", "molecules": "Si₂H₇O₃F₃ + C₂H₄O₂ + 2 H₂O", "free_energy_at_25_C_kJ_per_mol": {"ωB97M-V": 24.3, "PBE0-D3(BJ)": 30.8, "r²SCAN-D4": 20.8, "LC-ωPBE-D3(BJ)": 23.1, "ωB97M-V in C-PCM": 29.4}, "energy_without_thermal_terms_by_ωB97M-V_kJ_per_mol": -59.7, "centre": "Si2", "centre's_charge": 1.96, "centre's_neighbours": [{"atoms": "Si2–O5", "group": "OH(Si), which leaves", "length_ang": 1.906, "bond_order": 0.38, "charge": -0.84, "hydrogen_bonds_accepted": 0}, {"atoms": "Si2–F1", "group": "F", "length_ang": 1.679, "bond_order": 0.53, "charge": -0.64, "hydrogen_bonds_accepted": 0, "angle_from_the_leaving_atom": 89}, {"atoms": "Si2–F3", "group": "F", "length_ang": 1.674, "bond_order": 0.53, "charge": -0.63, "hydrogen_bonds_accepted": 0, "angle_from_the_leaving_atom": 86}, {"atoms": "Si2–F4", "group": "F", "length_ang": 1.676, "bond_order": 0.54, "charge": -0.64, "hydrogen_bonds_accepted": 0, "angle_from_the_leaving_atom": 178}, {"atoms": "Si2–O13", "group": "OH", "length_ang": 1.738, "bond_order": 0.56, "charge": -0.86, "hydrogen_bonds_accepted": 1, "angle_from_the_leaving_atom": 86}, {"atoms": "Si2–O14", "group": "OH₂", "length_ang": 1.849, "bond_order": 0.43, "charge": -0.71, "hydrogen_bonds_accepted": 0, "angle_from_the_leaving_atom": 87}], "imaginary_modes_counted_as_real_per_cm": ["24i"]}, {"point": "saddle 3", "what": "Between the two ends of its descents, Si2–O5 breaks.", "unstable_mode_per_cm": "53i", "that_mode_mostly_changes": ["Si2–O5"], "free_energy_at_25_C_kJ_per_mol": {"ωB97M-V": 34.4, "PBE0-D3(BJ)": 38.2, "r²SCAN-D4": 29.7, "LC-ωPBE-D3(BJ)": 34.8, "ωB97M-V in C-PCM": 38.9}, "energy_without_thermal_terms_by_ωB97M-V_kJ_per_mol": -42.1, "centre": "Si2", "centre's_charge": 2.02, "centre's_neighbours": [{"atoms": "Si2–O5", "group": "OH(Si), which leaves", "length_ang": 3.024, "bond_order": 0.04, "charge": -0.91, "hydrogen_bonds_accepted": 0}, {"atoms": "Si2–F1", "group": "F", "length_ang": 1.673, "bond_order": 0.55, "charge": -0.63, "hydrogen_bonds_accepted": 0, "angle_from_the_leaving_atom": 86}, {"atoms": "Si2–F3", "group": "F", "length_ang": 1.636, "bond_order": 0.59, "charge": -0.6, "hydrogen_bonds_accepted": 0, "angle_from_the_leaving_atom": 70}, {"atoms": "Si2–F4", "group": "F", "length_ang": 1.625, "bond_order": 0.6, "charge": -0.6, "hydrogen_bonds_accepted": 0, "angle_from_the_leaving_atom": 176}, {"atoms": "Si2–O13", "group": "OH", "length_ang": 1.678, "bond_order": 0.67, "charge": -0.86, "hydrogen_bonds_accepted": 1, "angle_from_the_leaving_atom": 74}, {"atoms": "Si2–O14", "group": "OH₂", "length_ang": 1.802, "bond_order": 0.48, "charge": -0.73, "hydrogen_bonds_accepted": 0, "angle_from_the_leaving_atom": 85}]}, {"point": "the products' complex", "molecules": "SiH₃O₂F₃ + C₂H₄O₂ + SiH₄O + 2 H₂O", "free_energy_at_25_C_kJ_per_mol": {"ωB97M-V": 25.4, "PBE0-D3(BJ)": 25.0, "r²SCAN-D4": 20.1, "LC-ωPBE-D3(BJ)": 25.1, "ωB97M-V in C-PCM": 33.8}, "energy_without_thermal_terms_by_ωB97M-V_kJ_per_mol": -48.6, "centre": "Si2", "centre's_charge": 2.04, "centre's_neighbours": [{"atoms": "Si2–O5", "group": "OH(Si), which leaves", "length_ang": 3.957, "bond_order": 0, "charge": -0.94, "hydrogen_bonds_accepted": 0}, {"atoms": "Si2–F1", "group": "F", "length_ang": 1.672, "bond_order": 0.55, "charge": -0.63, "hydrogen_bonds_accepted": 0}, {"atoms": "Si2–F3", "group": "F", "length_ang": 1.626, "bond_order": 0.6, "charge": -0.59, "hydrogen_bonds_accepted": 0}, {"atoms": "Si2–F4", "group": "F", "length_ang": 1.622, "bond_order": 0.61, "charge": -0.6, "hydrogen_bonds_accepted": 0}, {"atoms": "Si2–O13", "group": "OH", "length_ang": 1.662, "bond_order": 0.69, "charge": -0.86, "hydrogen_bonds_accepted": 1}, {"atoms": "Si2–O14", "group": "OH₂", "length_ang": 1.833, "bond_order": 0.45, "charge": -0.72, "hydrogen_bonds_accepted": 0}]}], "barrier": {"at_25_C_kJ_per_mol": {"ωB97M-V": 34.4, "PBE0-D3(BJ)": 38.2, "r²SCAN-D4": 29.7, "LC-ωPBE-D3(BJ)": 35.7, "ωB97M-V in C-PCM": 40.3}, "range_over_the_methods_kJ_per_mol": 10.6, "that_range_as_percent_of_ωB97M-V's_barrier": 31, "by_ωB97M-V_it_runs": "from the separate reactants to saddle 3", "its_parts_by_ωB97M-V_kJ_per_mol": {"energy_in_a_vacuum": 3.4, "the_continuum": -45.5, "zero_point_energy": 12.6, "thermal_enthalpy": -6.3, "minus_T_times_entropy": 70.3}, "the_same_rise_by_the_structures'_B3LYP-D4_kJ_per_mol": 39.3}, "rates": [{"celsius": 25, "barrier_by_ωB97M-V_kJ_per_mol": 34.4, "log10_of_the_rate_per_second_with_1_mol_per_L_of_etchant": {"ωB97M-V": 6.8, "PBE0-D3(BJ)": 6.1, "r²SCAN-D4": 7.6, "LC-ωPBE-D3(BJ)": 6.5, "ωB97M-V in C-PCM": 5.7}, "log10_of_the_dilute_rate_constant_from_the_separate_reactants_by_ωB97M-V_L_per_mol_s": 6.8}, {"celsius": 80, "barrier_by_ωB97M-V_kJ_per_mol": 47.1, "log10_of_the_rate_per_second_with_1_mol_per_L_of_etchant": {"ωB97M-V": 5.9, "PBE0-D3(BJ)": 5.4, "r²SCAN-D4": 6.6, "LC-ωPBE-D3(BJ)": 5.9, "ωB97M-V in C-PCM": 5.2}}], "another_path": {"mechanism": "associative: the centre takes a new group, and the bond breaks afterwards", "points": ["the reactants' complex", "held point 1", "intermediate 1", {"point": "saddle 4", "what": "Between the two ends of its descents, H25 moves from O12 to O14.", "unstable_mode_per_cm": "432i", "that_mode_mostly_changes": ["O14–H25", "O12–H25"], "free_energy_at_25_C_kJ_per_mol": {"ωB97M-V": 18.6, "PBE0-D3(BJ)": 17.4, "r²SCAN-D4": 7.2, "LC-ωPBE-D3(BJ)": 17.9, "ωB97M-V in C-PCM": 31.6}, "energy_without_thermal_terms_by_ωB97M-V_kJ_per_mol": -56.2, "note": "By ωB97M-V, with the thermal terms, it lies under a neighbouring minimum, and so is no barrier from that side.", "centre": "Si2", "centre's_charge": 2.02, "centre's_neighbours": [{"atoms": "Si2–O5", "group": "O(Si), which leaves", "length_ang": 1.646, "bond_order": 0.7, "charge": -1.02, "hydrogen_bonds_accepted": 0}, {"atoms": "Si2–F1", "group": "F", "length_ang": 1.703, "bond_order": 0.49, "charge": -0.62, "hydrogen_bonds_accepted": 1, "angle_from_the_leaving_atom": 91}, {"atoms": "Si2–F3", "group": "F", "length_ang": 1.695, "bond_order": 0.51, "charge": -0.64, "hydrogen_bonds_accepted": 0, "angle_from_the_leaving_atom": 93}, {"atoms": "Si2–F4", "group": "F", "length_ang": 1.632, "bond_order": 0.61, "charge": -0.59, "hydrogen_bonds_accepted": 0, "angle_from_the_leaving_atom": 120}, {"atoms": "Si2–O12", "group": "OH₂", "length_ang": 1.71, "bond_order": 0.6, "charge": -0.77, "hydrogen_bonds_accepted": 0, "angle_from_the_leaving_atom": 120}], "other_changing_bonds": [{"atoms": "O12–H25", "length_ang": 1.156, "bond_order": 0.47}, {"atoms": "O14–H25", "length_ang": 1.273, "bond_order": 0.36}]}, {"point": "intermediate 4", "what": "an adduct", "molecules": "Si₂H₄O₂F₃⁻ + C₂H₄O₂ + H₃O⁺ + 2 H₂O", "free_energy_at_25_C_kJ_per_mol": {"ωB97M-V": 12.7, "PBE0-D3(BJ)": 11.7, "r²SCAN-D4": 3.6, "LC-ωPBE-D3(BJ)": 13.0, "ωB97M-V in C-PCM": 24.1}, "energy_without_thermal_terms_by_ωB97M-V_kJ_per_mol": -66.6, "centre": "Si2", "centre's_charge": 2.0, "centre's_neighbours": [{"atoms": "Si2–O5", "group": "O(Si), which leaves", "length_ang": 1.648, "bond_order": 0.69, "charge": -1.03, "hydrogen_bonds_accepted": 0}, {"atoms": "Si2–F1", "group": "F", "length_ang": 1.632, "bond_order": 0.6, "charge": -0.6, "hydrogen_bonds_accepted": 0, "angle_from_the_leaving_atom": 119}, {"atoms": "Si2–F3", "group": "F", "length_ang": 1.754, "bond_order": 0.45, "charge": -0.61, "hydrogen_bonds_accepted": 1, "angle_from_the_leaving_atom": 91}, {"atoms": "Si2–F4", "group": "F", "length_ang": 1.704, "bond_order": 0.49, "charge": -0.62, "hydrogen_bonds_accepted": 1, "angle_from_the_leaving_atom": 92}, {"atoms": "Si2–O12", "group": "OH", "length_ang": 1.669, "bond_order": 0.69, "charge": -0.86, "hydrogen_bonds_accepted": 1, "angle_from_the_leaving_atom": 121}]}, {"point": "saddle 5", "what": "Between the two ends of its descents, H23 moves from O7 to O5.", "unstable_mode_per_cm": "488i", "that_mode_mostly_changes": ["O7–H23", "O5–H23"], "free_energy_at_25_C_kJ_per_mol": {"ωB97M-V": 32.8, "PBE0-D3(BJ)": 30.1, "r²SCAN-D4": 22.3, "LC-ωPBE-D3(BJ)": 30.2, "ωB97M-V in C-PCM": 40.1}, "energy_without_thermal_terms_by_ωB97M-V_kJ_per_mol": -39.0, "note": "By ωB97M-V, with the thermal terms, it lies under a neighbouring minimum, and so is no barrier from that side.", "centre": "Si2", "centre's_charge": 2.02, "centre's_neighbours": [{"atoms": "Si2–O5", "group": "OH(Si), which leaves", "length_ang": 1.835, "bond_order": 0.45, "charge": -0.91, "hydrogen_bonds_accepted": 0}, {"atoms": "Si2–F1", "group": "F", "length_ang": 1.636, "bond_order": 0.59, "charge": -0.59, "hydrogen_bonds_accepted": 0, "angle_from_the_leaving_atom": 87}, {"atoms": "Si2–F3", "group": "F", "length_ang": 1.672, "bond_order": 0.55, "charge": -0.63, "hydrogen_bonds_accepted": 0, "angle_from_the_leaving_atom": 176}, {"atoms": "Si2–F4", "group": "F", "length_ang": 1.631, "bond_order": 0.6, "charge": -0.6, "hydrogen_bonds_accepted": 0, "angle_from_the_leaving_atom": 87}, {"atoms": "Si2–O13", "group": "OH", "length_ang": 1.646, "bond_order": 0.73, "charge": -0.9, "hydrogen_bonds_accepted": 1, "angle_from_the_leaving_atom": 92}], "other_changing_bonds": [{"atoms": "O5–H23", "length_ang": 1.199, "bond_order": 0.42}, {"atoms": "O7–H23", "length_ang": 1.215, "bond_order": 0.41}]}, {"point": "intermediate 5", "what": "an adduct", "molecules": "Si₂H₅O₂F₃ + C₂H₄O₂ + 3 H₂O", "free_energy_at_25_C_kJ_per_mol": {"ωB97M-V": 33.7, "PBE0-D3(BJ)": 33.7, "r²SCAN-D4": 27.2, "LC-ωPBE-D3(BJ)": 33.5, "ωB97M-V in C-PCM": 37.5}, "energy_without_thermal_terms_by_ωB97M-V_kJ_per_mol": -43.3, "centre": "Si2", "centre's_charge": 2.03, "centre's_neighbours": [{"atoms": "Si2–O5", "group": "OH(Si), which leaves", "length_ang": 1.891, "bond_order": 0.4, "charge": -0.86, "hydrogen_bonds_accepted": 0}, {"atoms": "Si2–F1", "group": "F", "length_ang": 1.629, "bond_order": 0.59, "charge": -0.58, "hydrogen_bonds_accepted": 0, "angle_from_the_leaving_atom": 85}, {"atoms": "Si2–F3", "group": "F", "length_ang": 1.66, "bond_order": 0.56, "charge": -0.63, "hydrogen_bonds_accepted": 0, "angle_from_the_leaving_atom": 175}, {"atoms": "Si2–F4", "group": "F", "length_ang": 1.624, "bond_order": 0.6, "charge": -0.59, "hydrogen_bonds_accepted": 0, "angle_from_the_leaving_atom": 86}, {"atoms": "Si2–O13", "group": "OH", "length_ang": 1.638, "bond_order": 0.75, "charge": -0.9, "hydrogen_bonds_accepted": 1, "angle_from_the_leaving_atom": 91}]}, {"point": "saddle 6", "what": "Between the two ends of its descents, Si2–O5 breaks.", "unstable_mode_per_cm": "128i", "that_mode_mostly_changes": ["Si2–O5"], "free_energy_at_25_C_kJ_per_mol": {"ωB97M-V": 35.7, "PBE0-D3(BJ)": 37.8, "r²SCAN-D4": 31.0, "LC-ωPBE-D3(BJ)": 39.6, "ωB97M-V in C-PCM": 38.9}, "energy_without_thermal_terms_by_ωB97M-V_kJ_per_mol": -27.4, "centre": "Si2", "centre's_charge": 2.07, "centre's_neighbours": [{"atoms": "Si2–O5", "group": "OH(Si), which leaves", "length_ang": 2.417, "bond_order": 0.16, "charge": -0.88, "hydrogen_bonds_accepted": 0}, {"atoms": "Si2–F1", "group": "F", "length_ang": 1.616, "bond_order": 0.61, "charge": -0.6, "hydrogen_bonds_accepted": 0, "angle_from_the_leaving_atom": 173}, {"atoms": "Si2–F3", "group": "F", "length_ang": 1.599, "bond_order": 0.63, "charge": -0.57, "hydrogen_bonds_accepted": 0, "angle_from_the_leaving_atom": 77}, {"atoms": "Si2–F4", "group": "F", "length_ang": 1.603, "bond_order": 0.62, "charge": -0.57, "hydrogen_bonds_accepted": 1, "angle_from_the_leaving_atom": 77}, {"atoms": "Si2–O12", "group": "OH", "length_ang": 1.587, "bond_order": 0.86, "charge": -0.93, "hydrogen_bonds_accepted": 0, "angle_from_the_leaving_atom": 85}]}, "the products' complex"], "barrier_at_25_C_kJ_per_mol": {"ωB97M-V": 35.7, "PBE0-D3(BJ)": 37.8, "r²SCAN-D4": 31.0, "LC-ωPBE-D3(BJ)": 39.6, "ωB97M-V in C-PCM": 40.1}}, "net_reaction": {"about": "That bond's reaction with the neutral reagent, between separate molecules in the continuum with no explicit water, each at 1 mol/L but for water, which is pure. Against eight measured equilibria, ωB97M-V's net reactions are 28 kJ/mol (109%) too favourable for the four in which HF replaces a borate's OH, and 6 (47%) off on average for the rest.", "smiles": "F[Si](F)(F)O[SiH3] + O >> O[SiH3] + O[Si](F)(F)F", "free_energy_at_25_C_kJ_per_mol": {"ωB97M-V": 1.5, "PBE0-D3(BJ)": 1.7, "r²SCAN-D4": 0.1, "LC-ωPBE-D3(BJ)": 3.7, "CCSD(T)": 4.0, "ωB97M-V in C-PCM": 2.2}, "energy_without_thermal_terms_by_ωB97M-V_kJ_per_mol": 16.2}, "other_saddles_or_held_points": {"about": "These are the structures' own B3LYP-D4 energies, with no thermal terms, above the reactants' complex. None is on the paths above.", "list": [{"between": ["the products' complex", "intermediate 4"], "is_a_saddle": true, "energy_kJ_per_mol": 16.8, "changing_bonds_ang": ["Si–O 2.46"]}]}, "starts_in_the_search": 8040, "series": ["Si–OSiH₃, with OH or F on the centre, in which what changes is the number of F groups on the centre", "Si–OSiH₃, with F or OSiH₃ on the centre, in which what changes is the number of OSiH₃ groups on the centre", "SiF₃ bound to another Si through O, in which what changes is the group that leaves", "Si–OSiH₃, with F or CH₃ on the centre, in which what changes is the number of CH₃ groups on the centre", "SiF₃ bound to SiH₃ through a bridge, in which what changes is the bridge", "SiF₃–OSiH₃ with each etchant"], "structures_ang": {"the separate cluster": ["F -0.840 -1.371 2.127", "Si -1.008 -0.107 1.184", "F -0.867 1.173 2.108", "F -2.503 -0.129 0.655", "O 0.038 -0.112 0.014", "Si 1.081 0.096 -1.262", "H 1.416 1.532 -1.351", "H 0.395 -0.367 -2.486", "H 2.287 -0.714 -0.989"], "the reactants' complex": ["F 0.463 3.198 0.787", "Si 0.019 2.071 -0.246", "F 0.819 0.778 0.192", "F -1.526 1.860 0.032", "O 0.352 2.564 -1.709", "Si 0.524 2.289 -3.343", "O 0.392 -2.835 0.483", "C 0.598 0.564 3.899", "C 0.094 -0.400 2.865", "O -1.051 -0.348 2.411", "O 0.992 -1.278 2.470", "O 1.500 -1.636 -1.744", "O -2.037 -1.552 0.180", "O -0.855 -0.236 -1.918", "H 1.111 3.524 -3.905", "H 1.431 1.142 -3.551", "H -0.805 2.033 -3.935", "H 0.684 -1.874 1.696", "H 0.871 -2.476 -0.305", "H -0.239 1.065 4.400", "H 1.243 0.055 4.628", "H 1.211 1.322 3.382", "H -1.759 -1.111 1.021", "H 0.678 -1.116 -1.926", "H 1.595 -2.233 -2.501", "H -0.549 -2.632 0.295", "H -2.980 -1.753 0.272", "H -1.372 -0.700 -1.216", "H -1.406 -0.285 -2.713"], "held point 1": ["F -0.383 0.172 1.018", "Si 0.933 -0.001 1.880", "F 2.172 0.436 0.996", "F 0.835 1.071 3.046", "O 1.084 -1.449 2.485", "Si 1.233 -3.107 2.413", "O -1.768 -2.141 -0.635", "C -0.792 3.894 0.464", "C -0.577 2.782 -0.521", "O -1.686 2.178 -0.895", "O 0.542 2.452 -0.916", "O 1.081 -2.107 -0.744", "O 1.284 0.229 -2.318", "O -1.461 0.040 -2.351", "H 1.223 -3.576 3.815", "H 2.513 -3.450 1.763", "H 0.082 -3.666 1.676", "H -2.272 -2.912 -0.941", "H -2.131 -1.933 0.240", "H 0.084 4.553 0.497", "H -1.701 4.462 0.225", "H -0.933 3.439 1.460", "H -1.534 1.354 -1.484", "H 0.108 -2.188 -0.696", "H 1.227 -1.314 -1.300", "H 1.891 0.455 -3.038", "H 1.087 1.073 -1.842", "H -1.645 -0.727 -1.762", "H -0.496 -0.018 -2.533"], "intermediate 1": ["F -3.178 1.004 -1.251", "Si -2.126 -0.215 -1.040", "F -2.225 -1.049 0.353", "F -3.164 -1.287 -1.805", "O -0.880 -0.520 -2.078", "Si -0.681 -1.671 -3.274", "O -1.059 1.015 -0.197", "C 3.061 -0.867 1.925", "C 2.208 -0.218 0.881", "O 1.019 0.068 1.076", "O 2.808 0.004 -0.261", "O -2.011 2.155 1.898", "O 1.399 1.125 -2.117", "O -0.379 0.593 3.416", "H 0.713 -1.517 -3.744", "H -0.882 -3.027 -2.717", "H -1.620 -1.424 -4.390", "H -1.494 1.512 0.587", "H -0.188 0.665 0.164", "H 3.194 -1.927 1.650", "H 4.057 -0.402 1.950", "H 2.578 -0.808 2.908", "H 2.203 0.452 -0.955", "H -1.512 1.604 2.558", "H -2.948 1.956 2.047", "H 1.187 2.044 -1.888", "H 0.535 0.659 -2.126", "H -0.791 -0.212 3.765", "H 0.180 0.289 2.665"], "saddle 1": ["F -1.681 -2.821 0.191", "Si -0.451 -2.062 -0.585", "F 0.636 -3.114 0.094", "F -1.509 -0.755 -0.869", "O -0.386 -2.613 -2.127", "Si -0.959 -2.188 -3.611", "O 1.602 0.831 2.433", "C -0.711 3.790 0.473", "C -0.642 2.359 0.050", "O -1.806 1.820 -0.249", "O 0.412 1.717 0.001", "O -0.596 -0.976 2.200", "O 2.888 -1.066 0.980", "O 0.797 -0.834 -0.419", "H -0.503 -0.823 -3.973", "H -2.442 -2.229 -3.632", "H -0.425 -3.164 -4.588", "H 1.873 1.405 3.165", "H 1.337 1.426 1.704", "H -1.166 3.830 1.477", "H -1.363 4.356 -0.207", "H 0.292 4.228 0.509", "H -1.708 0.861 -0.480", "H 0.118 -0.327 2.366", "H -1.407 -0.447 2.191", "H 2.600 -0.412 1.663", "H 2.963 -1.915 1.445", "H 1.665 -1.025 0.120", "H 0.572 0.145 -0.322"], "intermediate 2": ["F -1.592 -2.777 -0.390", "Si -0.995 -1.561 0.602", "F 0.048 -2.634 1.367", "F -2.176 -1.765 1.774", "O -1.886 -0.331 -0.242", "Si -3.132 -0.519 -1.310", "O 2.265 -0.095 2.034", "C 0.626 3.653 -1.112", "C 0.161 2.243 -0.920", "O -0.994 2.133 -0.299", "O 0.803 1.262 -1.309", "O -0.277 -0.177 1.670", "O 2.880 -1.956 0.077", "O 0.400 -1.215 -0.563", "H -2.680 -1.122 -2.587", "H -3.652 0.842 -1.588", "H -4.223 -1.345 -0.738", "H 2.624 -0.769 1.412", "H 2.536 -0.388 2.918", "H 0.714 4.141 -0.128", "H -0.129 4.210 -1.688", "H 1.590 3.675 -1.631", "H -1.294 1.169 -0.224", "H 0.730 -0.159 1.856", "H -0.742 -0.043 2.512", "H 3.032 -2.881 0.330", "H 3.551 -1.757 -0.596", "H 1.307 -1.566 -0.338", "H 0.506 -0.268 -0.889"], "saddle 2": ["F -1.596 -2.669 -0.556", "Si -0.947 -1.566 0.529", "F 0.017 -2.712 1.284", "F -2.200 -1.804 1.623", "O -1.921 -0.244 -0.279", "Si -3.245 -0.476 -1.295", "O 2.195 0.061 1.957", "C 0.712 3.519 -1.104", "C 0.181 2.135 -0.887", "O -0.974 1.985 -0.399", "O 0.949 1.155 -1.184", "O -0.344 -0.237 1.719", "O 2.929 -1.880 0.138", "O 0.378 -1.099 -0.530", "H -2.820 -1.031 -2.597", "H -3.813 0.877 -1.490", "H -4.226 -1.360 -0.637", "H 2.584 -0.635 1.376", "H 2.518 -0.134 2.850", "H 1.287 3.801 -0.205", "H -0.108 4.236 -1.231", "H 1.394 3.543 -1.964", "H -1.455 0.789 -0.303", "H 0.667 -0.118 1.848", "H -0.767 -0.253 2.593", "H 3.123 -2.775 0.458", "H 3.619 -1.684 -0.516", "H 1.251 -1.506 -0.322", "H 0.612 0.082 -0.875"], "intermediate 3": ["F 0.588 -2.652 2.126", "Si -0.339 -1.691 1.107", "F -1.435 -1.324 2.318", "F -1.253 -2.988 0.567", "O 0.640 -0.169 1.704", "Si 2.193 0.265 1.191", "O -0.653 1.650 2.922", "C 0.850 0.833 -4.156", "C 0.508 0.207 -2.838", "O -0.362 0.658 -2.085", "O 1.219 -0.855 -2.539", "O -2.811 1.320 1.237", "O 0.827 -1.789 -0.178", "O -1.306 -0.537 0.033", "H 3.106 -0.881 1.353", "H 2.179 0.768 -0.196", "H 2.579 1.360 2.110", "H 0.117 0.532 2.255", "H -1.507 1.635 2.429", "H 0.124 1.613 -4.415", "H 1.857 1.276 -4.083", "H 0.886 0.062 -4.940", "H -3.642 0.982 1.609", "H -0.878 1.435 3.841", "H -3.069 2.060 0.664", "H 1.004 -1.211 -1.605", "H 1.353 -2.600 -0.144", "H -1.889 0.138 0.483", "H -0.884 -0.098 -0.770"], "saddle 3": ["F -0.495 -3.080 1.918", "Si -1.055 -1.939 0.831", "F -1.826 -1.164 2.049", "F -2.153 -2.909 0.127", "O 0.826 -0.014 2.210", "Si 1.885 0.657 1.133", "O -0.982 1.717 3.341", "C 1.228 0.288 -4.179", "C 0.636 -0.245 -2.911", "O -0.465 0.109 -2.479", "O 1.395 -1.118 -2.284", "O -2.217 1.703 0.881", "O 0.386 -1.996 -0.027", "O -1.500 -0.511 -0.175", "H 2.876 -0.384 0.787", "H 1.205 1.138 -0.093", "H 2.586 1.815 1.752", "H 0.182 0.586 2.655", "H -0.611 2.550 3.673", "H 0.505 0.920 -4.706", "H 2.125 0.877 -3.928", "H 1.551 -0.546 -4.820", "H -1.795 1.786 1.770", "H -1.532 1.374 4.064", "H -1.874 2.447 0.361", "H 0.969 -1.437 -1.426", "H 1.001 -2.679 0.281", "H -1.787 0.375 0.260", "H -1.064 -0.321 -1.065"], "the products' complex": ["F -0.919 -3.707 2.088", "Si -1.257 -2.389 1.117", "F -2.085 -1.674 2.319", "F -2.105 -3.291 0.068", "O 0.162 0.914 2.771", "Si 1.622 0.981 1.999", "O -1.165 2.534 -1.152", "C 1.777 0.353 -3.147", "C 0.977 -0.309 -2.072", "O -0.218 -0.055 -1.872", "O 1.648 -1.161 -1.332", "O -1.970 1.433 1.162", "O 0.344 -2.102 0.776", "O -1.686 -0.914 0.118", "H 1.435 1.118 0.535", "H 2.402 2.147 2.491", "H 2.389 -0.249 2.305", "H -0.642 1.151 2.249", "H -0.784 1.719 -1.539", "H 2.373 1.154 -2.677", "H 2.478 -0.360 -3.603", "H 1.116 0.794 -3.902", "H -1.723 1.967 0.357", "H -0.416 3.144 -1.065", "H -2.837 1.747 1.462", "H 1.103 -1.509 -0.562", "H 0.965 -2.727 1.183", "H -1.871 -0.039 0.600", "H -1.116 -0.670 -0.676"], "saddle 4": ["F 0.330 0.428 2.934", "Si -0.440 -0.933 2.260", "F -1.086 -2.363 1.621", "F -0.717 -1.488 3.769", "O -1.558 0.019 1.516", "Si -2.729 -0.210 0.375", "O 1.085 -2.568 -0.796", "C -0.511 0.603 -3.158", "C 0.294 0.811 -1.913", "O -0.160 1.768 -1.133", "O 1.309 0.155 -1.659", "O 1.034 -1.299 1.475", "O 1.016 2.393 1.179", "O 2.649 0.301 0.648", "H -3.266 1.124 0.025", "H -3.827 -1.052 0.909", "H -2.164 -0.850 -0.837", "H 0.264 -3.006 -1.071", "H 1.123 -1.744 -1.323", "H -1.578 0.780 -2.971", "H -0.170 1.339 -3.906", "H -0.343 -0.405 -3.555", "H 0.372 1.929 -0.295", "H 0.989 -1.929 0.683", "H 1.824 -0.509 1.181", "H 0.622 1.883 1.917", "H 0.966 3.329 1.429", "H 2.391 1.192 0.976", "H 2.282 0.303 -0.280"], "intermediate 4": ["F -2.136 -2.137 2.430", "Si -1.585 -1.013 1.382", "F -0.646 -2.284 0.621", "F -2.486 0.174 2.209", "O -2.430 -0.750 -0.009", "Si -2.364 -1.265 -1.575", "O -2.544 2.711 1.118", "C 3.376 -1.136 -1.737", "C 2.236 -1.237 -0.773", "O 1.538 -2.352 -0.872", "O 1.949 -0.360 0.044", "O -0.185 -0.167 1.710", "O -0.042 2.379 1.640", "O 1.682 2.391 -0.264", "H -3.402 -0.513 -2.318", "H -2.648 -2.717 -1.673", "H -1.035 -0.980 -2.167", "H -0.980 2.651 1.345", "H -2.752 1.808 1.439", "H 2.966 -1.041 -2.755", "H 3.974 -2.058 -1.707", "H 3.997 -0.264 -1.505", "H 0.749 -2.335 -0.267", "H -2.789 2.711 0.179", "H 0.612 -0.411 1.179", "H 0.623 2.496 0.865", "H -0.108 1.360 1.762", "H 1.946 1.444 -0.229", "H 2.488 2.893 -0.067"], "saddle 5": ["F -2.352 -1.880 -2.110", "Si -2.110 -1.438 -0.553", "F -2.931 -2.792 -0.019", "F -3.203 -0.464 0.168", "O -1.323 0.085 -1.208", "Si -0.637 0.359 -2.715", "O -1.118 1.855 0.421", "C 3.429 0.709 -1.126", "C 2.345 0.322 -0.164", "O 1.601 -0.640 -0.339", "O 2.247 1.126 0.879", "O -0.594 -1.713 2.987", "O -0.740 -1.868 0.252", "O 0.151 0.804 2.467", "H 0.168 -0.809 -3.126", "H -1.700 0.623 -3.711", "H 0.218 1.555 -2.559", "H -1.999 2.189 0.662", "H -0.704 1.478 1.259", "H 4.349 0.974 -0.585", "H 3.617 -0.103 -1.838", "H 3.095 1.604 -1.676", "H -1.232 0.966 -0.399", "H -0.143 -0.112 2.740", "H -1.467 -1.797 3.399", "H -0.733 -1.927 2.035", "H 0.068 -1.323 0.101", "H 1.477 0.889 1.481", "H 0.223 1.329 3.280"], "intermediate 5": ["F -2.367 -1.867 -2.116", "Si -2.175 -1.442 -0.556", "F -2.990 -2.788 -0.026", "F -3.270 -0.444 0.109", "O -1.367 0.122 -1.246", "Si -0.658 0.384 -2.762", "O -1.138 1.929 0.442", "C 3.350 0.748 -1.113", "C 2.269 0.349 -0.154", "O 1.510 -0.598 -0.353", "O 2.190 1.122 0.912", "O -0.734 -1.714 3.007", "O -0.807 -1.819 0.262", "O 0.138 0.782 2.526", "H 0.135 -0.802 -3.133", "H -1.724 0.636 -3.754", "H 0.196 1.577 -2.596", "H -2.008 2.277 0.689", "H -0.751 1.539 1.269", "H 4.282 0.970 -0.574", "H 3.511 -0.039 -1.859", "H 3.033 1.672 -1.624", "H -1.276 0.904 -0.527", "H -0.160 -0.135 2.784", "H -0.789 -1.933 2.048", "H -0.064 -2.314 3.369", "H 0.005 -1.277 0.107", "H 1.421 0.880 1.519", "H 0.240 1.281 3.351"], "saddle 6": ["F -3.530 -1.475 2.590", "Si -2.172 -1.344 1.726", "F -1.988 -2.868 1.276", "F -2.730 -0.445 0.522", "O -0.308 -1.238 0.191", "Si 0.737 -2.471 -0.200", "O 2.409 1.375 1.120", "C 0.815 3.224 -1.858", "C 0.139 1.903 -1.662", "O 0.359 1.180 -0.682", "O -0.722 1.584 -2.597", "O -1.163 -0.709 2.773", "O -2.036 -0.648 -2.344", "O 1.402 -0.410 2.891", "H 1.075 -3.213 1.036", "H 1.961 -1.887 -0.799", "H 0.098 -3.393 -1.168", "H 2.455 2.260 1.511", "H 1.689 1.426 0.448", "H 1.690 3.310 -1.202", "H 1.101 3.357 -2.911", "H 0.094 4.019 -1.605", "H 1.805 0.228 2.245", "H -1.185 0.692 -2.436", "H -0.159 -0.620 2.694", "H -2.052 -0.899 -1.405", "H -1.585 -1.382 -2.792", "H 1.918 -1.226 2.810", "H -0.118 -0.332 -0.173"]}, "run_times": ["search by a learned potential (OrbMol-v2) plus a model of solvation (29 atoms): 751 s on 32 vCPUs (Intel Xeon).", "convergence of saddles, with the descents to their ends, by B3LYP-D4 in C-PCM water, in PySCF, 8 runs (29 atoms): 296 to 1,131 s each on 16 vCPUs (AMD EPYC, Intel Xeon).", "relaxation of the lowest candidates by B3LYP-D4 in C-PCM water, in PySCF, 9 runs (29 atoms): 44 to 649 s each on 16 vCPUs (AMD EPYC, Intel Xeon).", "vibrations by B3LYP-D4 in C-PCM water, in PySCF, 15 runs (29 atoms): 495 to 870 s each on 32 vCPUs (AMD EPYC, Intel Xeon).", "def2-TZVPD single points in PySCF, in four functionals in SMD water, and in ωB97M-V also in C-PCM and a vacuum, 16 runs (29 atoms): 583 to 850 s each on 8 vCPUs (AMD EPYC, Intel Xeon).", "search by a learned potential (OrbMol-v2) plus a model of solvation, 4 runs (3 to 9 atoms): 10 to 175 s each on 4 vCPUs (AMD EPYC).", "relaxation of the lowest candidates by B3LYP-D4 in C-PCM water, in PySCF, 5 runs (3 to 20 atoms): 16 to 275 s each on 4 vCPUs (AMD EPYC, Intel Xeon).", "vibrations by B3LYP-D4 in C-PCM water, in PySCF, 4 runs (3 to 9 atoms): 7 to 130 s each on 4 vCPUs (AMD EPYC).", "search by a learned potential (OrbMol-v2) plus a model of solvation (20 atoms): 767 s on 16 vCPUs (AMD EPYC).", "vibrations by B3LYP-D4 in C-PCM water, in PySCF (20 atoms): 231 s on 16 vCPUs (AMD EPYC).", "def2-TZVPD single points in PySCF, in four functionals in SMD water, and in ωB97M-V also in C-PCM and a vacuum, 5 runs (3 to 20 atoms): 18 to 510 s each on 4 vCPUs (AMD EPYC)."]}